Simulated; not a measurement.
{"formula": "Pd12InBi3", "space_group": "P4/mmm", "property": "plasma frequency and Fermi velocity", "method": {"name": "r²SCAN", "program": "The DFT code and BoltzTraP2 26.3.1", "known_error": "In our tests on 28 metals, its plasma frequencies missed the measured ones by 13% in the median and were mostly too high, most of all in the magnets Fe and FeSn, at 1.7 and 2.6 times the measured."}, "notes": ["BoltzTraP2 interpolated the bands from 1309 irreducible k-points. The sums over the Fermi surface are at 300 K, without spin–orbit coupling. The plasma frequency is Drude's, unscreened. All electrons are taken to have one mean free path λ, which isn't calculated. Correlations that make electrons heavier are left out."], "values": {"plasma_frequency_eV": 3.06, "rms_fermi_velocity_1e5_m_per_s": 3.45, "resistivity_times_mean_free_path_1e-16_ohm_m2": 20.6, "lowest_plasma_frequency_eV": 2.29, "highest_plasma_frequency_eV": 3.38, "resistivity_times_mean_free_path_along_best_axis_1e-16_ohm_m2": 17.1, "resistivity_times_mean_free_path_along_worst_axis_1e-16_ohm_m2": 35.5}, "structure": {"cell": {"a": 4.082, "c": 16.232}, "sites": [["Pd", "1a", 0, 0, 0], ["Pd", "1b", 0, 0, 0.5], ["Pd", "2g", 0, 0, 0.2497], ["Pd", "4i", 0, 0.5, 0.1204], ["Pd", "4i", 0, 0.5, 0.3736], ["In", "1c", 0.5, 0.5, 0], ["Bi", "1d", 0.5, 0.5, 0.5], ["Bi", "2h", 0.5, 0.5, 0.2434]], "relaxed_in": "r²SCAN", "starting_structure": "a calculated one from the Alexandria database"}, "ground_state": {"method": "r²SCAN", "program": "dft", "energy_above_hull_meV_per_atom": 11, "magnetic_order": "none"}, "notes_on_the_results": {"notes": ["The plasma frequency is 3.38 eV in the ab plane and 2.29 along c, with a root mean square of 3.06. On their own k-mesh, these sums have 0.51 states per eV and atom at the Fermi level.", "The resistivity times λ is 17.1 × 10⁻¹⁶ Ω m² in the ab plane and 35.5 along c, with a harmonic mean of 20.6."]}, "run_times": {"this_property": ["r²SCAN single point with band energies, 10 runs (16 atoms, 196 k-points): from 13 s (bands at 40 k-points) to 51 s (bands at 655 k-points) on 16 vCPUs (AMD EPYC), summing to 6.4 min.", "BoltzTraP2, band interpolation and Boltzmann transport, 5 runs (16 atoms, 9 bands): from 3 s (40 irreducible k-points) to 14 s (1,309 irreducible k-points) on 4 vCPUs (Intel Xeon), summing to 30 s.", "Together these used 1.7 vCPU-hours."]}}